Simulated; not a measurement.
{"material": "Im-3m Na(100) on Fm-3m HfN(100)", "family": "joints between two conductors", "design": {"substrate": "HfN", "film": "Na", "fit": 1}, "method": "One abrupt interface between two stoichiometric slabs in vacuum, at 0 K, with the film strained to the substrate. Indices are on the axes of each space group's standard setting. Each crystal was relaxed beforehand in r²SCAN+rVV10 in VASP. The learned potential PET-MAD ranked its faces and endings, and with D3 chose the arrangement, and but for magnetic metals and some other magnets set the film's thinning and inner displacements and each slab's far face, which DFT holds as they are. r²SCAN+rVV10 in our DFT code (PAW, 480 eV, dipole correction) relaxed up to 6 Å on each side of the interface, and the same atoms of each slab alone, for up to three pairs of endings. The values are those of the pair with the highest work of separation less the cost of its two cuts, which is the potential's less what the bare slabs gain in DFT.", "check_against_measurements": {"summary": "The works were compared with published values for 30 pairs. The 6 pairs of solid elements, whose values rest on estimated surface energies, were 0.27 J/m² off (root mean square), but the 24 of a metal on a carbide, nitride or boride, mostly measured as liquid drops and then raised by 28% (the median by which the solid metals' calculated surface energies exceed their liquids' measured surface tensions), were 1.3 J/m² too high on average, and their differences hardly beat predicting none (1.15 against 1.26 J/m²). The work functions of 41 faces, nearly all of elements, were 0.31 eV off, and 0.11 eV too low on average. Works between other compounds, and the distance, are unchecked. About a fifth of the library was added after this comparison: most of its magnets, ordered alloys and semimetals, every crystal of over 24 atoms, and those with Pr, Nd or a noble gas.", "properties": {"work of separation": {"bar": "missed, with an error in a change of 1.18 J/m², against a bar of 0.45 and 1.44 for predicting no change", "least_change_taken_as_resolved": "1.45 J/m²"}, "contact potential": {"bar": "missed, with an error in a change of 0.41 eV, against a bar of 0.30 and 0.82 for predicting no change", "least_change_taken_as_resolved": "0.45 eV"}}}, "warnings": ["Nothing tests how far the two crystals would react in time, or whether this interface could be grown. Other faces, endings or oxygen contents can give very different values."], "caution": "Some of these results are doubtful; see the notes after them.", "substrate": {"formula": "HfN", "space_group": "Fm-3m", "lattice_lengths_A": [4.514, 4.514, 4.514], "face": "(100)", "cells_in_the_ending": 1, "outer_planes_before_relaxing": "HfN, HfN at 2.3 Å", "on_the_relaxed_bare_face": "each element's outermost atom lies at a depth of 0.0 Å for N and 0.2 Å for Hf", "bare_work_function_eV": 2.15}, "film": {"formula": "Na", "space_group": "Im-3m", "lattice_lengths_A": [4.183, 4.183, 4.183], "face": "(100)", "cells_in_the_ending": 1, "outer_planes_before_relaxing": "Na, Na at 2.1 Å", "note": "The lattice lengths are the unstrained crystal's, and the bare levels the strained film's.", "bare_work_function_eV": 2.69}, "fit": "5 cells of Na(100) on 9 of HfN(100), with [012] along [011], in 91.7 Å² and 138 atoms; the film is strained by +2.4% and +2.4% in the plane and −2.6% along its normal", "values": {"work_of_separation_J_per_m2": 0.68, "shortest_distance_across_A": 2.51, "contact_potential_eV": 0.54}, "standard_errors": {}, "definitions": {"work_of_separation_J_per_m2": "The energy to part the interface into two relaxed slabs, with the film still strained.", "shortest_distance_across_A": "The shortest distance between an atom of the substrate and one of the film.", "contact_potential_eV": "The film's work function less the substrate's, on the bare faces that join."}, "search": ["the learned potential PET-MAD, with D3's dispersion, relaxed 32 placings, and has a work of separation of 0.54 J/m² for this one", "HfN ends, before relaxing and in one cell of its face, in HfN, HfN at 2.3 Å"], "other_endings": [], "bonding": "shortest distance across 2.51 Å (Na–N, the film's atom first); contacts within 1.17 times their covalent radii and 0.7 Å of both atoms' shortest: Na–N 5.5 per nm² at 2.51–2.69 Å, Na–Hf 3.3 per nm² at 3.57–3.79 Å", "structure": {"cell_A": [[9.576, 0.0, 0.0], [0.0, 9.576, 0.0], [0.0, 0.0, 38.4]], "symbols": "Hf N Hf N Hf N Hf N Hf N Hf N Hf N Hf N Hf N Hf N Hf N Hf N Hf N Hf N Hf N Hf N Hf N Hf N Hf N Hf N Hf N Hf N Hf N Hf N Hf N Hf N Hf N Hf N Hf N Hf N Hf N Hf N Hf N Hf N Hf N Hf N Hf N Hf N Hf N Hf N Hf N Hf N Hf N Hf N Hf N Hf N Hf N Hf N Hf N Hf N Hf N Hf N Hf N Hf N Na Na Na Na Na Na Na Na Na Na Na Na Na Na Na Na Na Na Na Na Na Na Na Na Na Na Na Na Na Na", "substrate_atoms": 108, "positions_from_the_learned_potential_A": [[1.6, 1.6, 7.43], [0.01, 9.58, 7.23], [0.0, 9.57, 9.59], [1.6, 1.6, 9.57], [1.6, 1.6, 11.84], [0.0, 0.0, 11.84], [9.57, 0.0, 14.12], [1.6, 1.6, 14.06], [1.59, 1.6, 16.33], [0.0, 0.0, 16.42], [0.0, 0.01, 18.6], [1.59, 1.6, 18.62], [1.6, 4.79, 7.43], [0.01, 3.19, 7.23], [0.0, 3.19, 9.59], [1.6, 4.79, 9.57], [1.6, 4.79, 11.84], [0.0, 3.19, 11.84], [9.58, 3.19, 14.12], [1.6, 4.79, 14.07], [1.6, 4.79, 16.34], [9.57, 3.19, 16.39], [9.56, 3.18, 18.52], [1.58, 4.77, 18.65], [1.6, 7.98, 7.43], [0.01, 6.38, 7.23], [0.0, 6.38, 9.59], [1.6, 7.98, 9.57], [1.6, 7.98, 11.84], [0.0, 6.38, 11.84], [9.57, 6.39, 14.12], [1.6, 7.98, 14.07], [1.59, 7.98, 16.34], [0.0, 6.39, 16.4], [9.57, 6.37, 18.55], [1.61, 7.99, 18.64], [4.79, 1.6, 7.43], [3.2, 9.58, 7.23], [3.19, 9.57, 9.59], [4.79, 1.6, 9.57], [4.79, 1.6, 11.84], [3.19, 0.0, 11.84], [3.19, 0.0, 14.11], [4.79, 1.6, 14.06], [4.79, 1.6, 16.32], [3.19, 0.0, 16.4], [3.21, 0.02, 18.53], [4.79, 1.59, 18.62], [4.79, 4.79, 7.43], [3.2, 3.19, 7.23], [3.19, 3.19, 9.59], [4.79, 4.79, 9.57], [4.79, 4.79, 11.84], [3.19, 3.19, 11.84], [3.19, 3.19, 14.12], [4.79, 4.79, 14.07], [4.78, 4.79, 16.33], [3.19, 3.19, 16.42], [3.19, 3.17, 18.58], [4.8, 4.8, 18.65], [4.79, 7.98, 7.43], [3.2, 6.38, 7.23], [3.19, 6.38, 9.59], [4.79, 7.98, 9.57], [4.79, 7.98, 11.84], [3.19, 6.38, 11.84], [3.19, 6.38, 14.12], [4.79, 7.98, 14.06], [4.79, 7.98, 16.32], [3.19, 6.39, 16.41], [3.2, 6.38, 18.55], [4.79, 7.98, 18.62], [7.98, 1.6, 7.43], [6.39, 9.58, 7.23], [6.39, 9.57, 9.59], [7.98, 1.6, 9.57], [7.98, 1.6, 11.84], [6.38, 0.0, 11.84], [6.38, 0.0, 14.12], [7.98, 1.6, 14.07], [7.98, 1.59, 16.34], [6.38, 9.58, 16.41], [6.37, 9.56, 18.56], [7.97, 1.6, 18.66], [7.98, 4.79, 7.43], [6.39, 3.19, 7.23], [6.39, 3.19, 9.59], [7.98, 4.79, 9.57], [7.98, 4.79, 11.84], [6.38, 3.19, 11.84], [6.38, 3.19, 14.11], [7.98, 4.79, 14.06], [7.98, 4.79, 16.32], [6.38, 3.19, 16.39], [6.37, 3.21, 18.52], [7.98, 4.79, 18.62], [7.98, 7.98, 7.43], [6.39, 6.38, 7.23], [6.39, 6.38, 9.59], [7.98, 7.98, 9.57], [7.98, 7.98, 11.84], [6.38, 6.38, 11.84], [6.38, 6.39, 14.11], [7.98, 7.98, 14.07], [7.98, 7.99, 16.34], [6.38, 6.39, 16.4], [6.39, 6.39, 18.53], [7.98, 7.97, 18.65], [1.98, 6.42, 31.17], [2.94, 9.29, 29.14], [2.0, 6.43, 27.11], [3.04, 9.41, 25.19], [1.95, 6.44, 23.78], [1.91, 8.12, 21.18], [3.9, 2.59, 31.17], [4.86, 5.46, 29.14], [3.91, 2.6, 27.11], [4.94, 5.33, 25.02], [3.74, 1.97, 22.18], [4.87, 5.04, 21.3], [7.73, 4.5, 31.17], [8.69, 7.37, 29.14], [7.74, 4.51, 27.11], [8.48, 7.6, 25.02], [7.92, 4.65, 23.19], [8.1, 7.73, 21.29], [0.07, 0.67, 31.17], [1.03, 3.54, 29.14], [0.08, 0.68, 27.11], [1.13, 3.43, 25.12], [0.41, 0.79, 23.1], [1.31, 4.51, 21.25], [5.81, 8.33, 31.17], [6.77, 1.63, 29.14], [5.83, 8.34, 27.11], [6.71, 1.6, 24.88], [5.24, 8.4, 22.66], [7.6, 1.75, 21.25]], "relaxed_positions_A": [[1.6, 1.6, 7.43], [0.01, 9.58, 7.23], [0.0, 9.57, 9.59], [1.6, 1.6, 9.57], [1.6, 1.6, 11.84], [0.0, 0.0, 11.84], [9.57, 0.0, 14.13], [1.59, 1.59, 14.03], [1.58, 1.59, 16.28], [-0.01, -0.0, 16.42], [-0.01, 0.01, 18.56], [1.58, 1.59, 18.55], [1.6, 4.79, 7.43], [0.01, 3.19, 7.23], [0.0, 3.19, 9.59], [1.6, 4.79, 9.57], [1.6, 4.79, 11.84], [0.0, 3.19, 11.84], [9.57, 3.19, 14.13], [1.59, 4.79, 14.03], [1.59, 4.79, 16.3], [9.56, 3.19, 16.41], [9.56, 3.18, 18.54], [1.57, 4.77, 18.61], [1.6, 7.98, 7.43], [0.01, 6.38, 7.23], [0.0, 6.38, 9.59], [1.6, 7.98, 9.57], [1.6, 7.98, 11.84], [0.0, 6.38, 11.84], [9.57, 6.38, 14.13], [1.59, 7.98, 14.04], [1.58, 7.98, 16.3], [-0.01, 6.38, 16.42], [9.56, 6.37, 18.55], [1.59, 7.98, 18.6], [4.79, 1.6, 7.43], [3.2, 9.58, 7.23], [3.19, 9.57, 9.59], [4.79, 1.6, 9.57], [4.79, 1.6, 11.84], [3.19, 0.0, 11.84], [3.19, 0.0, 14.13], [4.78, 1.6, 14.03], [4.78, 1.59, 16.29], [3.18, -0.0, 16.41], [3.19, 0.01, 18.54], [4.77, 1.59, 18.58], [4.79, 4.79, 7.43], [3.2, 3.19, 7.23], [3.19, 3.19, 9.59], [4.79, 4.79, 9.57], [4.79, 4.79, 11.84], [3.19, 3.19, 11.84], [3.19, 3.19, 14.13], [4.78, 4.79, 14.03], [4.78, 4.79, 16.29], [3.18, 3.19, 16.41], [3.18, 3.18, 18.54], [4.79, 4.79, 18.6], [4.79, 7.98, 7.43], [3.2, 6.38, 7.23], [3.19, 6.38, 9.59], [4.79, 7.98, 9.57], [4.79, 7.98, 11.84], [3.19, 6.38, 11.84], [3.19, 6.38, 14.14], [4.78, 7.98, 14.03], [4.78, 7.98, 16.29], [3.18, 6.38, 16.42], [3.19, 6.38, 18.56], [4.78, 7.98, 18.57], [7.98, 1.6, 7.43], [6.39, 9.58, 7.23], [6.39, 9.57, 9.59], [7.98, 1.6, 9.57], [7.98, 1.6, 11.84], [6.38, 0.0, 11.84], [6.38, 0.0, 14.13], [7.98, 1.6, 14.03], [7.97, 1.59, 16.29], [6.37, 9.57, 16.42], [6.35, 9.57, 18.56], [7.96, 1.6, 18.61], [7.98, 4.79, 7.43], [6.39, 3.19, 7.23], [6.39, 3.19, 9.59], [7.98, 4.79, 9.57], [7.98, 4.79, 11.84], [6.38, 3.19, 11.84], [6.38, 3.19, 14.13], [7.98, 4.79, 14.03], [7.97, 4.79, 16.28], [6.37, 3.19, 16.42], [6.37, 3.2, 18.54], [7.97, 4.79, 18.55], [7.98, 7.98, 7.43], [6.39, 6.38, 7.23], [6.39, 6.38, 9.59], [7.98, 7.98, 9.57], [7.98, 7.98, 11.84], [6.38, 6.38, 11.84], [6.38, 6.38, 14.13], [7.98, 7.98, 14.04], [7.97, 7.98, 16.3], [6.38, 6.38, 16.42], [6.38, 6.38, 18.55], [7.97, 7.97, 18.6], [2.09, 6.51, 31.12], [3.05, 9.38, 29.09], [2.1, 6.53, 27.06], [3.24, 9.48, 25.09], [2.06, 6.5, 23.73], [1.66, 8.07, 21.1], [4.01, 2.68, 31.12], [4.96, 5.55, 29.09], [4.02, 2.69, 27.06], [5.13, 5.47, 24.97], [4.22, 1.68, 21.61], [4.88, 4.84, 21.26], [7.84, 4.6, 31.12], [8.8, 7.47, 29.09], [7.85, 4.61, 27.06], [8.58, 7.67, 24.95], [8.05, 4.72, 22.58], [8.03, 7.87, 21.28], [0.18, 0.77, 31.12], [1.13, 3.64, 29.09], [0.19, 0.78, 27.06], [1.12, 3.56, 25.19], [0.82, 1.11, 22.81], [1.53, 4.47, 21.22], [5.92, 8.43, 31.12], [6.88, 1.72, 29.09], [5.93, 8.44, 27.06], [6.82, 1.7, 24.81], [4.9, 8.07, 21.72], [7.72, 1.65, 21.2]], "largest_force_eV_per_A": 0.065}, "notes_on_the_results": {"warnings": ["The joined cell has rearranged, moving an atom of Na in Na by 1.9 Å, and another search could end elsewhere."]}, "run_times": ["structure search with the learned potential PET-MAD and D3 (138 atoms): 111 s on 16 vCPUs (Intel Xeon).", "r²SCAN+rVV10 relaxation of a slab in our DFT code, 3 runs (30 to 138 atoms): 14 to 719 s each on 16 vCPUs (AMD EPYC).", "r²SCAN+rVV10 single point of a slab in our DFT code, 3 runs (30 to 138 atoms): 28 to 621 s each on 16 vCPUs (AMD EPYC, Intel Xeon)."]}